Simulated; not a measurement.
{"formula": "AgMgAsO4", "space_group": "I-4", "property": "large polarons", "method": {"name": "r²SCAN, by Fröhlich's model and Feynman's solution of it, from the band masses, the Born charges and the vibrations at Γ", "program": "dft", "known_error": "In our tests on six simple semiconductors and halides, the electrons' coupling lay within 20% of the value that follows from measurements in five (listed by Devreese, arXiv:cond-mat/0004497) and was half of it in CuCl (whose measured phonon we took from memory), and holes, edges of d or f bands and compounds of Pb, Bi or Po weren't tested."}, "notes": ["Spin–orbit coupling is left out. Where an edge is made of the levels of As, other than s levels, it can change that carrier's mass severalfold, and the other values change with the mass.", "Masses are in electron masses, at the polar phonons' energy from each band edge, and α is the Fröhlich coupling. The model leaves out short-range forces, which can trap a carrier whatever its α.", "Here k is in the reciprocal vectors of the cell that is given.", "The remaining notes are on the crystal's structure and ground state.", "r²SCAN puts Cu's and Ag's filled d levels too high, so such a compound's gap is typically 0.8 to 1.5 eV too narrow, and can close."], "caution": "Some of these results are doubtful; see the notes after them.", "structure": {"cell": {"a": 5.25, "c": 7.857}, "sites": [["Ag", "2a", 0, 0, 0], ["Mg", "2b", 0, 0, 0.5], ["As", "2c", 0, 0.5, 0.25], ["O", "8g", 0.1494, 0.2806, 0.3713]], "relaxed_in": "r²SCAN", "starting_structure": "a calculated one from the Alexandria database"}, "values": {"electron_frohlich_coupling": 2.39, "electron_polaron_binding_meV": 107, "electron_polaron_mass_m_e": 0.69, "hole_frohlich_coupling": 11.1, "hole_polaron_binding_meV": null, "hole_polaron_mass_m_e": null, "mean_longitudinal_polar_phonon_meV": 43}, "ground_state": {"method": "r²SCAN", "program": "dft", "energy_above_hull_meV_per_atom": 55, "magnetic_order": "none"}, "notes_on_the_results": {"notes": ["ε∞ is 2.86 and ε₀ is 6.27, and 1/ε∞ − 1/ε₀, as a mean over directions, is 0.188. The longitudinal polar modes that screen most lie between 12 and 111 meV. One mean stands for them only roughly.", "Electrons, at Γ: the conductivity mass is 0.43, and α uses ⟨√m⟩² = 0.43. Summed over the polar modes, α is 2.39, and with a mean phonon of 43 meV the length √(ħ/2mω) is 14.3 Å. The polaron is bound by 107 meV, and its mass is 0.69.", "Holes, at a point near k = (0.22, 0.06, 1): the conductivity mass is 8.6, and α uses ⟨√m⟩² = 9.3. Summed over the polar modes, α is 11.07, and with a mean phonon of 43 meV the length √(ħ/2mω) is 3.1 Å. The polaron is bound by 689 meV, and its mass is 1800. The polaron's binding and mass count as no value, since so strongly coupled a carrier may well trap itself and hop, which a large polaron's model doesn't describe."]}, "run_times": {"this_property": ["r²SCAN DFPT Γ-point phonons, permittivity and Born charges with their ground state (7 atoms, 5×5×5 k-mesh, further k-points of its own for the field's response): 15 s on 16 vCPUs (AMD EPYC).", "r²SCAN single point with band energies, 3 runs (7 atoms, 72 k-points): from 6 s (bands at 1 k-point) to 16 s (bands at 197 k-points) on 4 vCPUs (AMD EPYC), summing to 30 s.", "Together these used 6.0 vCPU-minutes."]}}